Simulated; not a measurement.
{"formula": "NiPtSbO6", "space_group": "P4_2nm", "property": "relaxed structure and formation energy", "method": {"name": "r²SCAN+U (U = 2.4 eV on Ni)", "program": "dft", "known_error": "On oxides and halides with a U in our tests, it missed measured formation enthalpies by 0.03 eV per atom and volumes by 1% on average. Its competing phases and elements may have used one too. Put on one zero, their energies agreed within 0.13 meV per atom in nine of ten, but about one magnetic run in fifty ended in another state."}, "notes": ["A learned potential took the relaxation's first steps, and DFT finished it. No distortion of lower symmetry was looked for, except any that an order of spins or orbitals brings, so the crystal may be unstable against one.", "The values with spin–orbit coupling rest on a further run, with no atom moved and the spins started along c. All the others leave it out.", "The hull is built from a list of measured and predicted phases of these elements, in the same method. Most of those were relaxed by a learned potential and then loosely by DFT, which in a few left the potential's cell as it was.", "The energies of the metals with a U, and of O₂, F₂ and Cl₂, each have a shift that is fitted to measured formation enthalpies.", "A label such as O1 counts that element's sites, in the structure's order.", "Our list of phases has no other structure of this formula, so none was compared.", "r²SCAN+U can choose the wrong magnetic order, or give one to a crystal that really has none."], "caution": "Some of these results are doubtful; see the notes after them.", "values": {"formation_energy_eV_per_atom": -1.159, "energy_above_hull_meV_per_atom": 30, "band_gap_eV": 0.0, "states_at_fermi_level_per_eV_per_atom": 0.21, "unenhanced_sommerfeld_coefficient_mJ_per_K2_per_mol_of_atoms": 0.5, "density_g_per_cm3": 7.98, "volume_Å3_per_atom": 10.9, "magnetic_order": "ferromagnetic", "kind_of_order_is_decided_in_this_method": true, "net_moment_μB_per_formula_unit": 3.0, "formation_energy_with_spin_orbit_eV_per_atom": -1.169, "band_gap_with_spin_orbit_eV": 0.0, "states_at_fermi_level_with_spin_orbit_per_eV_per_atom": 0.22, "dimensions_of_bonding": 3, "is_polar": true, "nearest_neighbours_Å": {"Pt–O": 1.96, "Sb–O": 1.99, "Ni–O": 2.0}, "neighbours": {"Ni": "6 O (2 at 2.00 and 4 at 2.02 Å) [NiO₆ octahedron, angles 77 to 102°]", "Pt": "6 O (2 at 1.96, 2 at 1.98 and 2 at 1.99 Å) [PtO₆ octahedron, angles 78 to 102°]", "Sb": "6 O (2 at 1.99 and 4 at 2.00 Å) [SbO₆ octahedron, angles 77 to 102°]", "O1": "1 Pt at 1.98 Å, 1 Sb at 2.00 Å and 1 Ni at 2.00 Å", "O2": "1 Pt at 1.99 Å, 1 Sb at 1.99 Å and 1 Ni at 2.02 Å", "O3": "1 Pt at 1.96 Å, 1 Sb at 2.00 Å and 1 Ni at 2.02 Å"}, "shortest_distances_of_other_pairs_Å": {"Ni–Sb": 3.09, "Pt–Sb": 3.11, "Ni–Pt": 3.12}, "lowest_mixture_of_other_formulas": [{"formula": "NiSb2O6", "space_group": "P4_2/mnm", "share_of_atoms": 0.5, "formation_energy_eV_per_atom": -1.619, "structure_is_from": "the Materials Project"}, {"formula": "PtO2", "space_group": "Pnnm", "share_of_atoms": 0.333, "formation_energy_eV_per_atom": -0.724, "structure_is_from": "the Materials Project"}, {"formula": "Ni7O8", "space_group": "Fm-3m", "share_of_atoms": 0.119, "formation_energy_eV_per_atom": -1.166, "structure_is_from": "our own calculations"}, {"formula": "O2", "share_of_atoms": 0.048}], "energy_above_that_mixture_meV_per_atom": 30}, "structure": {"cell": {"a": 4.59, "c": 9.316}, "sites": [["Ni", "2a", 0, 0, 0], ["Pt", "2a", 0, 0, 0.3346], ["Sb", "2a", 0, 0, 0.6686], ["O", "4c", 0.1913, 0.1913, 0.5005], ["O", "4c", 0.1936, 0.1936, 0.1694], ["O", "4c", 0.198, 0.198, 0.8333]], "relaxed_in": "r²SCAN+U (U = 2.4 eV on Ni)", "before_relaxation": {"source": "a calculated one from the Alexandria database", "space_group": "P4_2nm", "cell": {"a": 4.654, "c": 9.429}, "sites": [["Ni", "2a", 0, 0, 0], ["Pt", "2a", 0, 0, 0.3341], ["Sb", "2a", 0, 0, 0.6685], ["O", "4c", 0.1909, 0.1909, 0.4998], ["O", "4c", 0.193, 0.193, 0.1689], ["O", "4c", 0.1974, 0.1974, 0.8331]]}}, "notes_on_the_results": {"notes": ["The states at the Fermi level are averaged over about 0.1 eV. Its bands overlap so little that this average may be what gives it most of them, so they and the Sommerfeld coefficient are only rough.", "Through its 6 O, Ni shares edges with 1 Pt and 1 Sb, and corners with 4 Pt and 4 Sb. Through its 6 O, Pt shares edges with 1 Ni and 1 Sb, and corners with 4 Ni and 4 Sb. Through its 6 O, Sb shares edges with 1 Ni and 1 Pt, and corners with 4 Ni and 4 Pt.", "The formation energy is relative to Ni's fitted energy, fcc Pt, rhombohedral Sb and O₂'s fitted energy.", "The relaxed crystal is itself among the listed phases, one from Alexandria.", "Occupations of the d shells' natural orbitals, out of 1 for each spin, with U = 2.4 eV on Ni: Ni, majority 1.00 × 2, 0.99 × 3 and minority 0.99, 0.96, 0.95, 0.16, 0.15.", "The electrons with a U may settle in several states, and this is the lowest that a search found in this cell.", "It has no gap, as the valence and conduction bands overlap, by at least 0.07 eV.", "With spin–orbit coupling it has no gap, as the valence and conduction bands, of both spins together, overlap by at least 0.02 eV. Without it there is none, as they overlap by at least 0.07 eV. The two overlaps come from different k-points, so a change in them needn't all be the coupling's.", "The crystal comes out as a metal with its U, which suits insulators: a U favours moments, and an order of charges or orbitals that would open a gap can be missed."]}, "run_times": {"relaxation_and_ground_state": ["The learned potential PET-OMat, first guess at the structure, which DFT may not use (18 atoms): 11 s on 4 vCPUs (Intel Xeon).", "r²SCAN+U single point, 8 runs (18 atoms): from 8 s (32 k-points, spin-polarised, light settings) to 35 s (75 k-points, spin-polarised) on 4 vCPUs (AMD EPYC), summing to 2.5 min.", "r²SCAN+U single point, 17 runs (spin-polarised): from 16 s (18 atoms, 150 k-points, light settings) to 53 s (18 atoms, 486 k-points) on 16 vCPUs (AMD EPYC), summing to 8.8 min.", "r²SCAN+U search for the lowest filling of the orbitals, 2 runs (18 atoms, 16 k-points, spin-polarised, light settings): 8 to 76 s each on 4 vCPUs (AMD EPYC).", "r²SCAN+U relaxation, 5 runs: from 24 s (18 atoms, 192 k-points, 7 steps) to 51 s (36 atoms, 100 k-points, spin-polarised, 5 steps) on 16 vCPUs (AMD EPYC), summing to 3.0 min.", "r²SCAN+U single point with band energies, 4 runs (18 atoms, 486 k-points, spin-polarised): from 36 s (bands at 10 k-points) to 1.9 min (bands at 366 k-points) on 16 vCPUs (AMD EPYC), summing to 4.0 min.", "r²SCAN+U single point with density of states (18 atoms, 128 k-points, 1,024-point k-mesh for the density of states, spin-polarised): 37 s on 16 vCPUs (AMD EPYC).", "r²SCAN+U+SOC single point with density of states (18 atoms, 128 k-points, 1,024-point k-mesh for the density of states): 4.5 min on 16 vCPUs (AMD EPYC).", "r²SCAN+U+SOC single point with band energies (18 atoms, 128 k-points, bands at 19 k-points): 2.2 min on 16 vCPUs (AMD EPYC).", "Together these used 6.4 vCPU-hours."]}}